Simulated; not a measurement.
{"formula": "Zr3Co8Al", "space_group": "R3m", "property": "magnetocrystalline anisotropy and orbital moments", "method": {"name": "r²SCAN with spin–orbit coupling, in the projected form, by second variation, summed by tetrahedra, without the spins' canting", "program": "dft", "known_error": "On 20 ferromagnetic metals in our tests, given their measured structures and orders, it had the measured easy direction for 16 and the anisotropy constant within a factor of two for 10, but another order can reverse its sign. r²SCAN has no unique form for spins that can tilt. On 60 random magnets with small cells, in the DFT code but with smearing, older PAW data and coarser k-meshes, the spin–orbit part in its multicollinear form, which we trust less, differed from the projected form's by a median of 21%, and had the other sign for 6."}, "notes": ["The anisotropy field is 2K/M, the magnetic hardness is √(K/μ₀M²), and the bound on the energy product is for a coercivity as large as that field.", "The anisotropy is for 0 K, and includes the dipolar energy. We haven't tested the orbital moments against measurements.", "An element's sites are numbered as they come in the structure.", "The remaining notes are on the crystal's structure and ground state.", "r²SCAN puts the magnetic metals Cr, Fe and Co too low in energy beside many of their compounds, so one that has been made can seem unstable, most of all where that element is among its competing phases.", "r²SCAN can give a metal moments that are too large, or that the real one lacks, and can choose the wrong order."], "values": {"anisotropy_constant_MJ_per_m3": 0.092, "anisotropy_energy_meV_per_magnetic_atom": 0.012, "easy_axis": "c", "direction_is_clear_of_the_k_point_error": true, "anisotropy_field_T": 0.36, "magnetic_hardness_parameter": 0.53, "bound_on_the_energy_product_kJ_per_m3": 81, "spin_magnetisation_T": 0.64, "orbital_moments_μB": {"spins along c": {"Zr1": -0.015, "Zr2": -0.016, "Zr3": -0.023, "Co1": 0.077, "Co2": 0.085, "Co3": 0.069, "Co4": 0.062, "Al": -0.003}, "spins along a": {"Zr1": -0.016, "Zr2": -0.019, "Zr3": -0.02, "Co1": 0.065, "Co2": 0.065, "Co3": 0.072, "Co4": 0.072, "Al": -0.004}}}, "structure": {"cell": {"a": 4.852, "c": 23.8}, "sites": [["Zr", "3a", 0, 0, 0], ["Zr", "3a", 0, 0, 0.1272], ["Zr", "3a", 0, 0, 0.5087], ["Co", "3a", 0, 0, 0.3163], ["Co", "3a", 0, 0, 0.8163], ["Co", "9b", 0.1658, 0.8342, 0.9], ["Co", "9b", 0.167, 0.833, 0.3987], ["Al", "3a", 0, 0, 0.6314]], "relaxed_in": "r²SCAN", "starting_structure": "a calculated one from the Materials Project"}, "ground_state": {"method": "r²SCAN", "program": "dft", "energy_above_hull_meV_per_atom": 65, "magnetic_order": "ferromagnetic"}, "notes_on_the_results": {"notes": ["Spin–orbit coupling is added to the collinear state by second variation. In r²SCAN the spin moments within atomic spheres are Zr1 −0.30, Zr2 −0.35, Zr3 −0.34, Co1 1.48, Co2 1.35, Co3 1.45, Co4 1.38 μB. The magnetic atoms are taken to be those of Co1, Co2, Co3 and Co4.", "The easy axis is c. Spins at right angles to it, along a, cost 0.0116 meV per magnetic atom more, so K = 0.092 MJ/m³, to within about 0.041 from the k-points and how they are summed.", "In meV per magnetic atom, the energy along a less that along c is made of +0.0172 from spin–orbit coupling in second variation with smearing, −0.0055 from removing the smearing and −0.0002 from the dipolar fields between the atoms (without a sample's shape). Half the change in each element's spin–orbit energy is Zr +0.0063, Co +0.0106, Al −0.0001. That splits what two elements cause together equally between them, and would add up to the first part if second order were exact.", "Orbital moments are means over a site's atoms, projected on orthogonalised (Löwdin) atomic orbitals, in second variation, and positive where parallel to the atom's spin.", "The dipolar part is summed over the spin density of the run without spin–orbit coupling. It leaves out each atom's field on itself, taking an atom to be all the points that lie nearest to it.", "In its projected form, r²SCAN sees the spin density only along the direction that is being tested, so a tilt of the spins away from that direction has no exchange field. Symmetry lets the spins cant when they lie along some of these directions. The projected form leaves out the energy of that canting, which can exceed the whole anisotropy, and reverse its sign.", "The finest k-mesh has 2,048 points. The directions' energies are summed on it by tetrahedra, which have no smearing but converge more slowly with the k-mesh. The density, the spin and orbital moments and the elements' shares have a Gaussian smearing of 0.1 eV. The PAW data and the cutoff, of 561 eV, are the defaults of the DFT code."]}, "run_times": {"this_property": ["r²SCAN single point (12 atoms, 256 k-points, spin-polarised): 70 s on 4 vCPUs (Intel Xeon).", "NumPy and SciPy, dipolar sum over the spin density: 8 s on 4 vCPUs (Intel Xeon).", "r²SCAN single point with force-theorem magnetic anisotropy, continued from the converged state (12 atoms, 256 k-points, 2,048-point k-mesh for the non-self-consistent bands, spin-polarised): 11 min on 4 vCPUs (Intel Xeon).", "Together these used 49 vCPU-minutes."]}}